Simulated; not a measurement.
{"step": "Si–H–Si → Si–Si + H on a nearby anion, in a cell of charge +1", "site": "a vacancy of O", "place": "5.9 Å into the amorphous SiO₂ from interface 1, Si(001) under SiO₂", "stack": "SiO₂ on Si(001)", "series": ["the reactions of one O vacancy (at O201, a vacancy of O) in a stack of SiO₂ on Si(001), by the reagent", "the step Si–H–Si → Si–Si + H on a nearby anion, in a cell of charge +1, at the O vacancy of amorphous SiO₂ in a stack of SiO₂ on Si(001), by its depth at interface 1, Si(001) under SiO₂"], "model": "The clean cell has 258 atoms and is 12.2 × 12.2 Å in the plane. It repeats 18 Å of Si and 12 Å of amorphous SiO₂, with no vacuum. In the plane the Si has r²SCAN's lattice constant (a = 5.444 Å). The film is one small, fully bonded network of about 2.3 g/cm³, which stands in for the glass. The channel's atoms with one, two and three bonds to O number 2, 6 and 2 at interface 1, and 4, 5 and 2 at interface 2. The cell is one of 48 networks that were annealed by switching bonds under a model of springs, with six H atoms on chosen sorts of site. The learned potential PET-MAD relaxed the lowest, and r²SCAN chose among eight for a low energy, a clean gap, a small field in the channel and a usual density. The cell was aged until 47 anneals and pushes with PET-MAD proposed nothing that r²SCAN put 0.01 eV lower. r²SCAN then relaxed its atoms and its period. A real interface has many local structures, and this is only one.", "method": "Plane-wave PAW DFT in our DFT code, with waves that fade out about a cutoff of 510 eV and end at 561, the one k-point (¼, ¼, ¼) and 0.01 eV of Gaussian smearing. A model of springs sketched routes for this step, with its possible partners and the sides from which they meet. A learned potential followed those, and proposed 3 routes. The meta-GGA r²SCAN took a single point at each one's top, and relaxed the ends of each, with all atoms free in a fixed lattice. It ran a climbing-image nudged elastic band of five inner images on 3 of them, and the one with about the lowest top is given, with a preference for the named bonds and for low ends. The screened hybrid HSE06 then relaxed that route's ends and band again. The values in the double range-separated hybrid HISS are single points on HSE06's structures. A charge's periodic images are removed by this study's own solution of Komsa and Pasquarello's model for layered dielectrics. A band edge is the bulk's in the same functional, lined up by the potential in its layer. Every functional's start, top and end were solved with a search for lower electronic states. This is one step at one site of one model, and another mechanism can be lower. The energies have no vibrations, tunnelling or temperature.", "known_errors": "Against 10 measured activation energies of H₂'s reaction with dangling bonds and of the H's loss, with zero-point terms, HSE06 was 0.35 eV off on average (16% of their size). That missed our marks, but beat predicting no change between like cases. The others' mean misses were: HISS 0.36 eV (17%), r²SCAN 0.39 eV (18%). At the Si and Ge of a channel, its barriers counted from H₂ in the gas were on average 0.33 eV too low (21%), and its energies to free an H atom 0.48 eV too high (18%). Some of the measured barriers count from H₂ dissolved in the oxide, which could move that first error by 0.1 eV (6%) either way. Those are all in Si, SiGe, SiC or SiO₂, and no other material's, passivant's or step's energy was checked. In 162 cases drawn at random, a wider search from another seed found a top over 0.1 eV lower in r²SCAN for 11, by up to 1.05 eV (65% of its barrier). In 124 cases, VASP's r²SCAN barrier on the same structures differed by 0.01 eV on average (0.9%).", "conventions": "The reaction energy is the end's less the start's. Each is this route's own local minimum, with the reactants or the products side by side, and their lowest form can lie well under it. Atoms keep their numbers in the clean stack, but for added ones and the site's own H, which follow those, and z runs across the layers. Each near atom is given in one periodic image, so a bond may cross the cell's edge. An IAO charge is an atom's charge in our DFT code's intrinsic atomic orbitals. This thin cell's gap is wider than the bulk's, so it can hold a carrier on atoms that it would leave in a thick layer.", "bonds_in_HSE06": {"broken": ["Si146–H259", "Si164–H259"], "formed": ["Si146–Si164", "O244–H259"]}, "barrier_eV": {"HSE06": 2.19, "HISS": 2.4, "r²SCAN": 2.22}, "reverse_barrier_eV": {"HSE06": 1.8, "HISS": 1.94, "r²SCAN": 1.69}, "reaction_energy_eV": {"HSE06": 0.38, "HISS": 0.46, "r²SCAN": 0.53}, "agreement_of_the_functionals": {"spread_of_the_barrier": "0.21 eV, or 10% of HSE06's barrier", "all_give_the_reaction_energy_one_sign": true}, "paths": {"HSE06": {"distance_along_it_angstrom": [0.0, 0.66, 1.27, 1.97, 2.55, 3.13, 3.64], "uncorrected_energy_eV": [0.0, 0.11, 0.71, 2.19, 1.01, 0.46, 0.39], "lengths_angstrom": {"Si146–Si164": [3.01, 3.02, 2.92, 2.64, 2.45, 2.37, 2.36], "Si146–H259": [1.62, 1.6, 1.61, 1.67, 2.02, 2.29, 2.31], "Si164–H259": [1.63, 1.6, 1.57, 1.87, 2.3, 2.61, 2.74], "O244–H259": [2.4, 2.28, 1.93, 1.28, 0.98, 0.98, 0.98], "O248–H259": [2.58, 2.49, 2.21, 2.12, 2.13, 1.96, 1.97]}}, "r²SCAN": {"distance_along_it_angstrom": [0.0, 0.6, 1.3, 2.03, 2.56, 3.08, 3.69], "uncorrected_energy_eV": [0.0, 0.07, 0.69, 2.22, 1.23, 0.66, 0.54], "lengths_angstrom": {"Si146–Si164": [3.02, 3.04, 2.92, 2.63, 2.47, 2.38, 2.37], "Si146–H259": [1.62, 1.61, 1.62, 1.68, 1.99, 2.27, 2.33], "Si164–H259": [1.64, 1.61, 1.58, 1.89, 2.29, 2.57, 2.79], "O244–H259": [2.41, 2.35, 1.96, 1.29, 0.99, 0.98, 0.98], "O248–H259": [2.57, 2.52, 2.23, 2.13, 2.15, 1.99, 2.01]}}}, "hydrogen's_vibrations_in_r²SCAN": {"moving_atoms_with_all_others_held": ["H259"], "harmonic_modes_per_cm": {"start": [882, 1126, 1896], "top": ["1309i", 759, 1780], "end": [554, 1107, 3386]}, "zero_point_energy_to_add_eV": {"barrier": {"H": -0.085, "D": -0.06}, "reverse_barrier": {"H": -0.155, "D": -0.11}, "reaction_energy": {"H": 0.071, "D": 0.05}}}, "rates": {"about": "Estimates as (kT/h) exp(−barrier/kT), with any zero-point term above, and with no entropy or tunnelling. They are for atoms that already lie as at that end, so the supply of a reactant isn't in them. A barrier under 0.15 eV has none, nor has a path with no top between its ends, or an end that is held or that lies over a dip. The isotope ratio is from the harmonic partition functions of the modes above. An error of 0.1 eV is a factor of 18 at 125 °C, and of 6 at 400 °C.", "forward at 125 °C": {"log10_per_second": {"HSE06": -13.7, "HISS": -16.4, "r²SCAN": -14.1}, "spread_in_decades": 2.7, "rate_over_that_with_D_for_every_moving_H": 2.1}, "forward at 400 °C": {"log10_per_second": {"HSE06": -2.6, "HISS": -4.2, "r²SCAN": -2.8}, "spread_in_decades": 1.6, "rate_over_that_with_D_for_every_moving_H": 1.7}, "reverse at 125 °C": {"log10_per_second": {"HSE06": -7.9, "HISS": -9.7, "r²SCAN": -6.5}, "spread_in_decades": 3.2, "rate_over_that_with_D_for_every_moving_H": 4.1}, "reverse at 400 °C": {"log10_per_second": {"HSE06": 0.8, "HISS": -0.2, "r²SCAN": 1.7}, "spread_in_decades": 1.9, "rate_over_that_with_D_for_every_moving_H": 2.4}}, "electrons_in_HSE06": {"gap of Si, eV": 1.13, "start": {"iao_charges": {"H259": -0.25, "Si146": 1.75, "Si164": 1.78, "O248": -0.9}}, "top": {"iao_charges": {"H259": 0.23, "Si146": 1.54, "Si164": 1.5, "O248": -0.92}, "localised orbitals over the valence edge of Si": [{"eV": 1.83, "spin": "both", "filling": 0.0, "largest_shares": {"H259": 0.27, "Si146": 0.25, "Si164": 0.09, "O244": 0.07}}]}, "end": {"iao_charges": {"H259": 0.44, "Si146": 1.34, "Si164": 1.45, "O248": -0.92}}}, "ends_in_HSE06": {"start": [{"atom": "H259", "bonds_angstrom": {"Si146": 1.62, "Si164": 1.635}, "bond_angles_degrees": [135.4]}, {"atom": "Si146", "bonds_angstrom": {"O219": 1.585, "O244": 1.586, "O214": 1.586, "H259": 1.62}, "bond_angles_degrees": [97.0, 100.3, 108.6, 114.0, 114.3, 119.2]}, {"atom": "Si164", "bonds_angstrom": {"O248": 1.574, "O226": 1.58, "O245": 1.58, "H259": 1.635}, "bond_angles_degrees": [97.2, 100.5, 106.8, 115.3, 115.7, 117.3]}, {"atom": "O248", "bonds_angstrom": {"Si164": 1.574, "Si161": 1.647}, "bond_angles_degrees": [158.0]}], "end": [{"atom": "H259", "bonds_angstrom": {"O244": 0.979}}, {"atom": "Si146", "bonds_angstrom": {"O219": 1.606, "O214": 1.611, "O244": 1.78, "Si164": 2.364}, "bond_angles_degrees": [93.5, 99.2, 103.4, 107.1, 110.0, 138.6]}, {"atom": "Si164", "bonds_angstrom": {"O245": 1.605, "O226": 1.608, "O248": 1.641, "Si146": 2.364}, "bond_angles_degrees": [95.6, 108.2, 109.6, 111.0, 111.8, 119.9]}, {"atom": "O248", "bonds_angstrom": {"Si164": 1.641, "Si161": 1.644}, "bond_angles_degrees": [157.3]}]}, "near_atoms_in_HSE06_angstrom": {"start": {"H259": [0.63, 0.92, -0.93], "O244": [0.59, -1.06, 0.44], "Si146": [1.67, -0.17, -0.32], "Si164": [-0.4, 2.02, -0.3], "O248": [-0.9, 1.44, 1.07], "Si175": [0.41, -2.69, 0.37], "O245": [-1.43, 2.04, -1.5], "O214": [2.62, 0.78, 0.52], "O219": [2.39, -0.91, -1.53], "O226": [0.55, 3.28, -0.21], "O186": [-0.4, -3.13, -0.93], "O198": [-2.62, -0.18, -2.14], "Si161": [-1.63, 1.43, 2.55], "O187": [-1.92, -0.08, 2.98], "O228": [-0.33, -3.13, 1.71], "Si156": [-2.11, 1.22, -2.75], "O246": [1.9, -3.27, 0.25], "O222": [1.25, -0.21, -3.65], "Si151": [2.11, -1.42, -3.06], "Si142": [3.83, 1.75, -0.07], "O206": [-0.67, 2.28, 3.53], "O203": [-1.04, 0.99, -3.9], "O200": [3.43, 2.1, -1.58], "O254": [-4.4, 0.92, 0.39], "O250": [-3.09, 2.09, 2.43], "Si152": [1.04, 4.61, -1.06], "O230": [-0.29, 5.26, -1.67]}, "top, those over 0.1 Å from the start": {"H259": [0.0, 0.0, 0.0], "Si146": [1.63, -0.01, -0.36], "Si164": [-0.26, 1.83, -0.32], "O248": [-1.02, 1.53, 1.06], "O245": [-1.23, 1.92, -1.58], "O219": [2.3, -0.84, -1.54], "O226": [0.67, 3.12, -0.25], "O203": [-1.12, 0.91, -4.03], "O250": [-3.15, 2.11, 2.52], "Si152": [1.05, 4.51, -1.06], "O230": [-0.31, 5.12, -1.65]}, "end, those over 0.1 Å from the start": {"H259": [-0.13, -0.54, 1.05], "O244": [0.56, -1.01, 0.54], "Si146": [1.51, 0.14, -0.44], "Si164": [-0.16, 1.81, -0.35], "O248": [-0.82, 1.3, 1.06], "O245": [-1.25, 1.91, -1.52], "O219": [2.14, -0.89, -1.51], "O203": [-1.1, 0.92, -3.98]}}, "other_routes_in_r²SCAN": ["Its top lies 0.10 eV over the given one's.", "Its top lies 0.11 eV over the given one's."], "run_times": ["r²SCAN relaxation in our DFT code (258 atoms): 66 s on 16 vCPUs (AMD EPYC).", "r²SCAN single point with a search for lower states in our DFT code, 4 runs (258 atoms): 119 to 266 s each on 16 vCPUs (AMD EPYC, AMD EPYC 9755, Intel Xeon 6975P-C, Intel Xeon Platinum 8488C).", "sketches of the reaction's routes from a model of springs: 4 s on 2 vCPUs (AMD EPYC).", "searches for saddles and their ends with a learned potential, and not DFT (258 atoms): 52 s on one shared H100.", "r²SCAN single point in our DFT code, 3 runs (258 atoms): 35 to 93 s each on 16 vCPUs (AMD EPYC, Intel Xeon).", "r²SCAN relaxation of a reaction's end in our DFT code, 6 runs (258 atoms): 112 to 267 s each on 16 vCPUs (AMD EPYC, AMD EPYC 9755, Intel Xeon).", "r²SCAN elastic band in our DFT code, 3 runs (258 atoms): 595 to 4,370 s each on 16 vCPUs (AMD EPYC, Intel Xeon).", "HSE06 relaxation in our DFT code (258 atoms): 20 s on one H100.", "HSE06 single point with a search for lower states in our DFT code (258 atoms): 34 s on one H200.", "HSE06 relaxation of a reaction's end in our DFT code, 2 runs (258 atoms): 301 to 400 s each on 16 vCPUs (AMD EPYC, Intel Xeon 6975P-C).", "HSE06 elastic band in our DFT code (258 atoms): 1,632 s on 32 vCPUs (AMD EPYC).", "HSE06 single point with a search for lower states in our DFT code, 3 runs (258 atoms): 577 to 924 s each on 32 vCPUs (AMD EPYC, Intel Xeon).", "HISS single point with a search for lower states in our DFT code, 3 runs (258 atoms): 684 to 1,490 s each on 32 vCPUs (Intel Xeon).", "HISS single point with a search for lower states in our DFT code (258 atoms): 60 s on one H200.", "r²SCAN displacements of hydrogen in our DFT code, 3 runs (258 atoms): 177 to 293 s each on 16 vCPUs (AMD EPYC, Intel Xeon 6975P-C)."]}